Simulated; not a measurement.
{"formula": "Cs3ReO5", "space_group": "Cmcm", "property": "large polarons", "method": {"name": "r²SCAN, by Fröhlich's model and Feynman's solution of it, from the band masses, the Born charges and the vibrations at Γ", "program": "dft", "known_error": "In our tests on six simple semiconductors and halides, the electrons' coupling lay within 20% of the value that follows from measurements in five (listed by Devreese, arXiv:cond-mat/0004497) and was half of it in CuCl (whose measured phonon we took from memory), and holes, edges of d or f bands and compounds of Pb, Bi or Po weren't tested."}, "notes": ["Spin–orbit coupling is left out. Where an edge is made of the levels of Re, other than s levels, it can change that carrier's mass severalfold, and the other values change with the mass.", "Masses are in electron masses, at the polar phonons' energy from each band edge, and α is the Fröhlich coupling. The model leaves out short-range forces, which can trap a carrier whatever its α.", "Here k is in the reciprocal vectors of the cell that is given.", "The remaining notes are on the crystal's structure and ground state.", "The gap in r²SCAN is typically 20 to 30% too narrow, by our tests."], "caution": "Some of these results are doubtful; see the notes after them.", "structure": {"cell": {"a": 9.739, "b": 8.764, "c": 9.137}, "sites": [["Cs", "4c", 0, 0.1986, 0.25], ["Cs", "8e", 0.2684, 0, 0], ["Re", "4c", 0, 0.7442, 0.25], ["O", "4c", 0, 0.5395, 0.25], ["O", "8f", 0, 0.1587, 0.5772], ["O", "8g", 0.1901, 0.7498, 0.25]], "relaxed_in": "r²SCAN", "starting_structure": "a calculated one from the Materials Cloud three-dimensional crystals database, as copied in the data set Massive Atomic Diversity"}, "values": {"electron_frohlich_coupling": 7.37, "electron_polaron_binding_meV": null, "electron_polaron_mass_m_e": null, "hole_frohlich_coupling": 25.2, "hole_polaron_binding_meV": null, "hole_polaron_mass_m_e": null, "mean_longitudinal_polar_phonon_meV": 29}, "ground_state": {"method": "r²SCAN", "program": "dft", "energy_above_hull_meV_per_atom": 0, "magnetic_order": "none"}, "notes_on_the_results": {"notes": ["ε∞ is 3.13 and ε₀ is 10.2, and 1/ε∞ − 1/ε₀, as a mean over directions, is 0.222. The longitudinal polar modes that screen most lie between 13 and 100 meV. One mean stands for them only roughly.", "Electrons, at Γ: the conductivity mass is 1.9, and α uses ⟨√m⟩² = 1.9. Summed over the polar modes, α is 7.37, and with a mean phonon of 29 meV the length √(ħ/2mω) is 8.3 Å. The polaron is bound by 249 meV, and its mass is 38. The polaron's binding and mass count as no value, since so strongly coupled a carrier may well trap itself and hop, which a large polaron's model doesn't describe. Another valley at the zone-boundary point k = (1, 0, 0), 0.05 eV further from the gap, is left out.", "Holes, at a point near k = (0, 0.33, 0): the conductivity mass is 20, and α uses ⟨√m⟩² = 24. Summed over the polar modes, α is 25.20, and with a mean phonon of 29 meV the length √(ħ/2mω) is 2.4 Å. The polaron is bound by 2040 meV, and its mass is 410000. With the band's anisotropy, the coupling is taken to add to the polaron's mass as α = 32.37 would in a round band. By direction and band, the masses run from about 8.2 to 50 or more, so one mass stands for them only roughly. The polaron's binding and mass count as no value, since so strongly coupled a carrier may well trap itself and hop, which a large polaron's model doesn't describe."]}, "run_times": {"this_property": ["r²SCAN DFPT Γ-point phonons, permittivity and Born charges with their ground state (18 atoms, 32 k-points, further k-points of its own for the field's response): 46 s on 16 vCPUs (AMD EPYC).", "r²SCAN single point with band energies, 2 runs (18 atoms, 32 k-points): 13 s (bands at 56 k-points) and 15 s (bands at 98 k-points) on 16 vCPUs (AMD EPYC).", "r²SCAN single point with band energies, 3 runs (18 atoms, 32 k-points, bands at 4 k-points): 13 to 17 s each on 4 vCPUs (AMD EPYC), summing to 43 s.", "Together these used 23 vCPU-minutes."]}}